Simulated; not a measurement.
{"formula": "V2O3(SeO3)2", "space_group": "P2_1/c", "property": "point defect", "of": {"defect": "V vacancy", "site": ["V", "4e", 0.388, 0.1286, 0.6313]}, "method": {"name": "HSE06 supercell at one k-point, with the atoms held where r²SCAN+rVV10 left them after a search in PBEsol, and corrected for its size", "program": "VASP 6.6.1, with our DFT code for the band gap and the permittivities, and pydefect 0.10.1 for the correction"}, "notes": ["Charges from +3 to −5 were calculated, in a supercell of 104 atoms whose images lie 9.9 Å apart. There, at one mean-value k-point, away from Γ, VASP relaxed 76 defect structures with PBEsol, and then, with r²SCAN+rVV10, the best at each charge that the defect held. A relaxation stops, often at its first step in the second functional, once it is predicted to gain under 4 meV more in the first or 8 meV in the second, and that gain is counted. One that runs out of steps may have up to 50 meV left. The size correction (after Kumagai and Oba) uses a static permittivity of 5 to 26 by axis. Of two sites it is on the one that is lowest at a charge of −5, by 0.42 eV in PBEsol. Its other charges were started only there, and on another site its levels may differ.", "Each charge's spin was chosen at a k-point that splits degenerate levels, and in PBEsol unless another came close there, so a higher one may be the true one. Only the nearest neighbours are listed, so longer bonds may be left out.", "The remaining notes are on the crystal's structure and ground state.", "In our tests on thirteen oxides of pentavalent V, the gap in r²SCAN was from 13% narrower than the measured one to 30% wider, and more often wider."], "caution": "Some of these results are doubtful; see the notes after them.", "structure": {"cell": {"a": 7.046, "b": 7.008, "c": 13.91, "beta": 101.2}, "sites": [["V", "4e", 0.0385, 0.1688, 0.4253], ["V", "4e", 0.388, 0.1286, 0.6313], ["Se", "4e", 0.0435, 0.72, 0.3581], ["Se", "4e", 0.4016, 0.6787, 0.6266], ["O", "4e", 0.0643, 0.537, 0.8412], ["O", "4e", 0.0918, 0.6967, 0.4829], ["O", "4e", 0.1708, 0.1707, 0.8932], ["O", "4e", 0.1864, 0.0618, 0.5305], ["O", "4e", 0.2023, 0.7355, 0.1656], ["O", "4e", 0.2025, 0.1924, 0.1654], ["O", "4e", 0.4672, 0.0974, 0.766], ["O", "4e", 0.4717, 0.7281, 0.4073], ["O", "4e", 0.4924, 0.1029, 0.3867]], "relaxed_in": "r²SCAN+rVV10", "starting_structure": "a calculated one from the Materials Project"}, "values": {"host_band_gap_eV": 3.3, "stable_charges": [3, 2, 1, -1, -2, -3, -5], "transition_levels": [{"charges": "+3/+2", "above_valence_band_eV": 0.27, "below_conduction_band_eV": 3.03}, {"charges": "+2/+1", "above_valence_band_eV": 1.43, "below_conduction_band_eV": 1.87}, {"charges": "+1/-1", "above_valence_band_eV": 1.96, "below_conduction_band_eV": 1.34}, {"charges": "-1/-2", "above_valence_band_eV": 2.5, "below_conduction_band_eV": 0.8}, {"charges": "-2/-3", "above_valence_band_eV": 2.97, "below_conduction_band_eV": 0.33}, {"charges": "-3/-5", "above_valence_band_eV": 3.18, "below_conduction_band_eV": 0.12}]}, "ground_state": {"method": "r²SCAN+rVV10", "program": "our DFT code", "energy_above_hull_meV_per_atom": 0, "magnetic_order": "none"}, "notes_on_the_results": {"notes": ["VASP then ran HSE06 on nine of the defect's structures and on the perfect cell, with the atoms held. Those are the states that were stable in r²SCAN or might become so, and the hybrid hasn't tested any other charge. The valence-band top is the perfect cell's highest level, moved by r²SCAN's step from its k-point to the true top, and the gap of 3.3 eV is HSE06's by our DFT code.", "As the Fermi level rises through the gap, the defect's charge goes from +3 to +2, then +1, then −1, then −2, then −3, then −5. (+3/+2) lies 0.27 eV above the valence-band top and 3.03 eV below the conduction-band bottom. (+2/+1) lies 1.43 eV above the valence-band top and 1.87 eV below the conduction-band bottom. (+1/−1) lies 1.96 eV above the valence-band top and 1.34 eV below the conduction-band bottom. It takes more than one electron at once (negative U), and there the charge 0 lies 0.53 eV higher. (−1/−2) lies 2.50 eV above the valence-band top and 0.80 eV below the conduction-band bottom. (−2/−3) lies 2.97 eV above the valence-band top and 0.33 eV below the conduction-band bottom. (−3/−5) lies 3.18 eV above the valence-band top and 0.12 eV below the conduction-band bottom. It takes more than one electron at once (negative U), and there the charge −4 lies 0.52 eV higher.", "Counting from the valence-band top, the study from r²SCAN+rVV10's energies, in the same gap, has (+3/+2) at 0.64 eV; (+2/+1) at 1.45 eV; (+1/−1) at 1.68 eV; (−1/−2) at 2.41 eV; (−2/−3) at 2.89 eV; (−3/−5) at 2.96 eV.", "At a charge of −5, its 4 nearest O (at first 1.57 to 1.87 Å away) move by up to 0.5 Å outwards and 0.1 Å inwards. At a charge of −3, one O atom nearby moves 2.1 Å, and then has 1 O at 1.45 Å. At a charge of −2, with one unpaired electron and 93% of the atoms' spin on two O, one O atom nearby moves 2.1 Å, and then has 1 O at 1.28 Å. At a charge of −1, with two unpaired electrons and 97% of the atoms' spin on two O, one O atom nearby moves 1.7 Å, and then has 1 O at 1.22 Å. At a charge of +1, one O atom nearby moves 1.8 Å, into the empty site, and then has 2 O at 1.40 to 1.45 Å, and 5 atoms have between them formed 3 O–O bonds of 1.40 to 1.45 Å.", "At a charge of −5, HSE06 leaves a force of 1.7 eV/Å, net of any in the perfect cell, on an atom, so that state might gain up to some tenths of an eV by relaxing.", "At a charge of −3 or above, the vacancy's holes can bond the anions around it in many ways. So further starting structures brought those anions together, or moved one towards the empty site. The most promising new structures, if any, were also relaxed in r²SCAN+rVV10, and count where it finds them clearly lower. A still lower one isn't ruled out. That near the valence-band top, and at so high a charge, (+3/+2) may not lie in the gap at all, given the error of the correction for the cell's size. That near the conduction-band bottom, and at so high a charge, (−3/−5) may not lie in the gap at all, given the error of the correction for the cell's size. At a charge of −5 the correction for the cell's size is 4.0 eV. It takes the charge as a point, and hasn't been tested here at so high a charge, so what rests on that state is less sure than usual.", "In the study in r²SCAN, the last hole at a charge of +3 is bound hardly more deeply, if at all, than one that traps itself in the perfect crystal, which gains 0.55 eV with its self-interaction avoided. So it may belong or pass to the host, and that charge may not be stable. In the study in r²SCAN, the last electron at a charge of −3 and −5 is bound hardly more deeply, if at all, than one that traps itself in the perfect crystal, which gains 0.43 eV with its self-interaction avoided. So it may belong or pass to the host, and those charges may not be stable. In such a compound of V, HSE06's gap may be too wide as well as too narrow, and the levels' depths err with it.", "The remaining notes are on the crystal's structure and ground state.", "Learned potentials relaxed some other structures of this formula and put them higher, and DFT didn't calculate them, so one may still be lower."], "on_the_method": {"known_error": "This sort of defect wasn't checked systematically, but donors' levels deeper than 0.1 eV were 0.3 eV from measured ones on average, and anion vacancies' 0.5 eV."}}, "run_times": {"this_property": ["Our DFT code, r²SCAN single point, 2 runs (52 atoms): 10 s (18 k-points) and 24 s (72 k-points) on 16 vCPUs (AMD EPYC).", "Our DFT code, r²SCAN single point with band energies, 3 runs (52 atoms): from 13 s (18 k-points, bands at 5 k-points) to 37 s (18 k-points, bands at 66 k-points) on 16 vCPUs (AMD EPYC), summing to 64 s.", "Our DFT code, HSE06 single point (52 atoms, 18 k-points): 4.8 min on 32 vCPUs (AMD EPYC).", "Our DFT code, r²SCAN DFPT Γ-point phonons, permittivity and Born charges with their ground state (52 atoms, 24 k-points, further k-points of its own for the field's response): 5.8 min on 16 vCPUs (AMD EPYC).", "pydefect, finite-size charge corrections, 94 runs: 2 to 7 s each on 4 vCPUs, summing to 5.6 min.", "Its runs, timed or not, include those on the perfect crystal, and the semilocal search for the defect's structures."]}}